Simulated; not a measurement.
{"formula": "TiAs2O7", "space_group": "C2/c", "property": "point defect", "of": {"defect": "Mo on As's site"}, "method": {"name": "r²SCAN supercell at one k-point, searched from several starting structures in PBEsol, relaxed in VASP, given its energies by single points in our DFT code, corrected for its size, and set against HSE06's band edges", "program": "VASP 6.6.1 for the supercells' structures, with our DFT code for their energies, our DFT code for the band edges and the permittivity, and pydefect 0.10.1 for the correction", "known_error": "Twenty donors' levels were 0.15 eV from measured ones on average, but the seven deeper than 0.1 eV were 0.4 off and the worst 1.4; formation energies were 0.5 eV off for Schottky and Frenkel pairs, nearly all in halides, and a like calculation of neutral oxygen vacancies was 0.8 eV off. All those tests but the oxygen vacancies' had VASP's energies for the supercells, and not our DFT code's. The cells weren't relaxed again in our DFT code, which would usually change the energies only slightly. A capture's relaxation and emission peak are more sensitive to that."}, "notes": ["Charges from +1 to −3 were calculated, in a supercell of 80 atoms whose images lie 10.3 Å apart. There, at one mean-value k-point, away from Γ, VASP relaxed 21 defect structures with PBEsol, and then, with r²SCAN, the best at each charge that the defect held. A relaxation stops, often at its first step in the second functional, once it is predicted to gain under 4 meV more in the first or 8 meV in the second, and that gain is counted. One that runs out of steps may have up to 50 meV left. The size correction (after Kumagai and Oba) uses a static permittivity of 14 to 21 by axis.", "Where Mo has a partly filled d or f shell, its levels are less sure, since r²SCAN misplaces such a shell.", "The remaining notes are on the crystal's structure and ground state.", "In a wide-gap oxide of Ti, V, Nb, Ta, Mo or W, the gap in r²SCAN is typically 0 to 15% below the measured edge of absorption, by our tests."], "caution": "Some of these results are doubtful; see the notes after them.", "values": {"host_band_gap_eV": 4.58, "stable_charges": [1, 0, -2, -3], "further_charges_may_be_stable": true, "transition_levels": [{"charges": "+1/0", "above_valence_band_eV": 3.75, "below_conduction_band_eV": 0.83}, {"charges": "0/-2", "above_valence_band_eV": 3.8, "below_conduction_band_eV": 0.78}, {"charges": "-2/-3", "above_valence_band_eV": 4.22, "below_conduction_band_eV": 0.36}], "formation_energy_with_fermi_level_at_valence_band_top_eV": {"+1": -2.52, "0": 1.23, "-1": 5.07, "-2": 8.84, "-3": 13.06}, "formation_energy_with_fermi_level_in_mid_gap_eV": -0.23, "growth_for_these_energies": {"favours_the_defect": "most", "chemical_potentials_from_elements_at_0_K_eV": {"Mo": -4.37, "As": -1.21}, "in_equilibrium_with": ["solid TiO₂ from the Materials Project", "solid As₂O₃ from the Materials Project", "solid Mo₉O₂₆ from the Materials Project"]}, "unpaired_electrons": {"+1": 0, "0": 1, "-2": 1, "-3": 0}, "capture_of_a_carrier": {"charge_before": 0, "captures": "hole", "zero_phonon_line_eV": 3.76, "relaxation_energy_eV": 1.1, "mean_phonon_energy_meV": 80, "huang_rhys_factor": 13.7, "classical_barrier_to_nonradiative_capture_eV": 1.6, "emission_peak_if_radiative_eV": 2.66, "emission_width_at_300_K_eV": 0.73}}, "structure": {"cell": {"a": 6.903, "b": 7.973, "c": 9.459, "beta": 103.96}, "sites": [["Ti", "4a", 0, 0, 0], ["As", "8f", 0.1945, 0.3664, 0.1988], ["O", "4e", 0, 0.4716, 0.25], ["O", "8f", 0.1059, 0.1817, 0.13], ["O", "8f", 0.1296, 0.1607, 0.6466], ["O", "8f", 0.2408, 0.0086, 0.9228]], "relaxed_in": "r²SCAN", "starting_structure": "a measured one from the Crystallography Open Database"}, "ground_state": {"method": "r²SCAN", "program": "our DFT code", "energy_above_hull_meV_per_atom": 0, "magnetic_order": "none"}, "notes_on_the_results": {"notes": ["Aligned by the mean electrostatic potential, HSE06's valence-band top lies 0.79 eV below r²SCAN's, and its conduction-band bottom 0.54 eV above r²SCAN's, whose gap is 3.26 eV with the supercell's settings. Unless it is said below, a deep level stays put while those edges move, so its depth changes by that edge's shift.", "The formation energies and levels are from single points in our DFT code with r²SCAN, at the same k-point, on the structures that VASP relaxed: the perfect cell's and the defect's at charges of +1, 0, −1, −2 and −3. The elements' energies are our DFT code's too, as the chemical potentials are. The structures, the spins, the orbitals that decide which states count and the relaxation that follows a capture are VASP's. So are r²SCAN's own gap and band edges above, and the energy by which the perfect crystal traps a carrier, which therefore compares only roughly with the energies here.", "The level (0/−2) takes more than one electron at once, but there the charge −1 lies 0.03 eV higher, so near that a negative U isn't shown.", "At a charge of +1, it has 4 O at 1.74 to 1.86 Å, where As had 4 O at 1.66 to 1.75 Å. At a charge of 0, with one unpaired electron and 67% of the atoms' spin on one Mo, it has 4 O at 1.76 to 1.88 Å, where As had 4 O at 1.66 to 1.75 Å. At a charge of −2, with one unpaired electron and 71% of the atoms' spin on one Mo, it has 5 O at 1.81 to 2.00 Å, where As had 4 O at 1.66 to 1.75 Å, and lies 0.4 Å off the site, and one O atom has moved 0.9 Å towards the defect's site. At a charge of −3, it has 5 O at 1.70 to 2.01 Å, where As had 4 O at 1.66 to 1.75 Å, and lies 0.6 Å off the site, and one O atom has moved 1.0 Å off its site.", "At a charge of 0 the defect can capture a hole from the valence-band top, which frees 3.76 eV. The atoms then move, by 3.4 amu^½ Å in mass-weighted distance, and give 1.10 eV to phonons, so the emission peaks at 2.66 eV. Of that relaxation, 0.38 eV is the correction for the cell's size, mostly for the ions' polarisation beyond it. The motion and its forces are only those within the cell. By the forces that set off that motion, the phonons' mean energy is 80 meV, and so the Huang–Rhys factor is 14. That makes the band 0.70 eV wide at half its height in the cold, and 0.73 eV at 300 K. The two states' parabolas cross 1.6 eV up, which is the classical barrier to capture without light. Any error in HSE06's gap passes into these energies. Stiff modes rule the phonons' mean energy, so the Huang–Rhys factor is a lower bound. This isn't the light of a transition within Mo's own d or f shells, which wasn't calculated. The hole is taken from its band's edge, though by this method it first traps itself in this crystal, by 0.76 eV, which would lower the zero-phonon line by as much. In our tests in GaN, this method's emission peaks were 0.15 to 0.9 eV too low.", "O₂ is taken as no richer than at 1000 K and 1 bar, and all else is at 0 K. With the Fermi level less than 2.52 eV above the valence-band top, or less than 0.23 eV below the conduction-band bottom, its energy is below zero, so it would form until it had pushed the Fermi level back.", "The level (−2/−3) lies inside r²SCAN's own conduction band, and would leave the gap if it moved with that edge to HSE06's. By this method, the last electron at a charge of −3 is bound hardly more deeply, if at all, than one that traps itself in the perfect crystal, which gains 0.45 eV with its self-interaction avoided. So it may belong or pass to the host, and that charge may not be stable. Each charge's spin was chosen at a k-point that splits degenerate levels, and in PBEsol unless another came close there, so a higher one may be the true one. Only the nearest neighbours are listed, so longer bonds may be left out. In such a compound of Ti, HSE06's gap may be too wide as well as too narrow, and the levels' depths err with it. The edges' error also passes into the formation energies of charged states, and of those with a shallow or localised carrier.", "Another form of this crystal is 5 meV per atom lower, so this one may be unstable to a distortion that this supercell can't hold."]}, "run_times": {"this_property": ["Our DFT code, r²SCAN single point, 7 runs: from 10 s (20 atoms, 45 k-points) to 67 s (80 atoms, 1 k-point, charged cell) on 4 vCPUs, summing to 5.6 min.", "Our DFT code, HSE06 single point with band energies (20 atoms, 30 k-points, bands at 3 k-points): 74 s on 16 vCPUs (AMD EPYC).", "Our DFT code, r²SCAN single point with band energies (20 atoms, 75 k-points, bands at 4 k-points): 29 s on 4 vCPUs (AMD EPYC).", "Our DFT code, r²SCAN DFPT Γ-point phonons, permittivity and Born charges with their ground state (20 atoms, 45 k-points, further k-points of its own for the field's response): 58 s on 16 vCPUs (AMD EPYC).", "pydefect, finite-size charge corrections, 24 runs: 2 to 3 s each on 4 vCPUs (AMD EPYC), summing to 64 s.", "Its runs, timed or not, include those on the perfect crystal, and any on an element, but not those behind its hull of competing phases."]}}